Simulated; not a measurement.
{"formula": "Cs3GeCl6", "space_group": "P2_1/c", "property": "relaxed structure and formation energy", "method": {"name": "r²SCAN+rVV10", "program": "dft"}, "notes": ["The hull is built from a list of measured and predicted phases of these elements, in the same method. Most of those were relaxed by a learned potential and then loosely by DFT, which in a few left the potential's cell as it was.", "A label such as Cs1 counts that element's sites, in the structure's order.", "The formation energy is relative to bcc Cs, diamond Ge and Cl₂ molecules.", "Our list of phases has no other structure of this formula, so none was compared.", "Its gap is called direct or indirect in the zone of the magnetic cell, which is twice as large as the crystal's primitive cell and folds its bands.", "r²SCAN+rVV10 can choose the wrong magnetic order, or give one to a crystal that really has none."], "caution": "Some of these results are doubtful; see the notes after them.", "structure": {"cell": {"a": 7.531, "b": 8.218, "c": 13.491, "beta": 123.74}, "sites": [["Cs", "2a", 0, 0, 0], ["Cs", "4e", 0.2271, 0.0699, 0.7533], ["Ge", "2d", 0.5, 0, 0.5], ["Cl", "4e", 0.1899, 0.1542, 0.4664], ["Cl", "4e", 0.3037, 0.7397, 0.457], ["Cl", "4e", 0.363, 0.0227, 0.2871]], "relaxed_in": "r²SCAN+rVV10", "before_relaxation": {"source": "a guess, made by putting other elements into a known structure and scaling its cell", "space_group": "P2_1/c", "cell": {"a": 7.991, "b": 8.437, "c": 13.941, "beta": 124.94}, "sites": [["Cs", "2a", 0, 0, 0], ["Cs", "4e", 0.2246, 0.0673, 0.7489], ["Ge", "2d", 0.5, 0, 0.5], ["Cl", "4e", 0.1775, 0.1762, 0.4486], ["Cl", "4e", 0.2671, 0.735, 0.4334], ["Cl", "4e", 0.393, 0.0452, 0.2804]]}}, "values": {"formation_energy_eV_per_atom": -1.781, "energy_above_hull_meV_per_atom": 108, "cohesive_energy_eV_per_atom": 3.21, "band_gap_eV": 0.51, "gap_is_direct": false, "least_direct_gap_eV": 0.53, "density_g_per_cm3": 3.27, "volume_Å3_per_atom": 34.71, "magnetic_order": "antiferromagnetic", "kind_of_order_is_decided_in_this_method": true, "net_moment_μB_per_formula_unit": 0.0, "dimensions_of_bonding": 3, "is_polar": false, "nearest_neighbours_Å": {"Ge–Cl": 2.46, "Cs–Cl": 3.28}, "neighbours": {"Cs1": "6 Cl (2 at 3.28, 2 at 3.30 and 2 at 3.32 Å) [CsCl₆ octahedron, angles 85 to 95°]", "Cs2": "9 Cl at 3.42 to 4.24 Å [1 more Cl at 4.95 Å]", "Ge": "6 Cl (2 at 2.46, 2 at 2.47 and 2 at 2.48 Å) [GeCl₆ octahedron]", "Cl1": "1 Ge at 2.47 Å and 4 Cs (1 at 3.32, 1 at 3.42 and 2 at 3.79 Å)", "Cl2": "1 Ge at 2.48 Å and 4 Cs at 3.30 to 3.79 Å", "Cl3": "1 Ge at 2.46 Å and 4 Cs (3 at 3.28 to 3.50 and 1 at 4.24 Å)"}, "lowest_mixture_of_other_formulas": [{"formula": "Cs3Ge2Cl9", "space_group": "P3m1", "share_of_atoms": 0.7, "formation_energy_eV_per_atom": -1.695, "structure_is_by_analogy": true}, {"formula": "CsCl", "space_group": "Pm-3m", "share_of_atoms": 0.3, "formation_energy_eV_per_atom": -2.341, "structure_is_from": "the Materials Project"}], "energy_above_that_mixture_meV_per_atom": 108}, "notes_on_the_results": {"notes": ["DFT reaches this structure both by itself and after a learned potential has taken the relaxation's first steps. No distortion of lower symmetry was looked for, except any that an order of spins or orbitals brings, so the crystal may be unstable against one.", "Where a spin is spread over several atoms, as here, the gap in r²SCAN+rVV10 was typically about half of HSE06's in our tests."], "on_the_method": {"known_error": "On compounds with a large volume per atom in our tests, it missed measured formation enthalpies by 0.06 eV per atom and volumes by 1.7% on average. Its competing phases and elements may have used any of our builds. Put on one zero, their energies agreed within 0.13 meV per atom in nine of ten, but about one magnetic run in fifty ended in another state."}}, "run_times": {"relaxation_and_ground_state": ["The learned potential PET-MAD, first guess at the structure, which DFT may not use (20 atoms): 18 s on 4 vCPUs (AMD EPYC).", "r²SCAN+rVV10 single point, 15 runs: from 7 s (20 atoms, 24 k-points, light settings) to 58 s (40 atoms, 32 k-points, spin-polarised) on 16 vCPUs (Intel Xeon), summing to 5.5 min.", "r²SCAN+rVV10 relaxation, 2 runs (20 atoms, spin-polarised): 31 s (18 k-points, 5 steps) and 53 s (36 k-points, 6 steps) on 16 vCPUs (Intel Xeon).", "r²SCAN+rVV10 single point with band energies, 2 runs (40 atoms, 32 k-points, bands at 56 k-points, spin-polarised): 2.4 to 2.7 min each on 16 vCPUs (Intel Xeon).", "Together these used 3.2 vCPU-hours."]}}